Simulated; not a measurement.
{"formula": "EuAuSb", "space_group": "P6_3/mmc", "property": "sound speeds, the Debye temperature, and rough estimates of the thermal conductivity", "method": {"name": "Christoffel's equation for sound, starting from the crystal as relaxed in PBE+D3", "program": "dft", "run_in": "PBE+D3", "by_quantity": ["Debye temperature, longitudinal speed of sound, transverse speed of sound: PBE+D3, from the elastic constants"], "in_general": "The elastic constants, from strained cells in the ground state's own method, give the speeds and the Debye temperature. Cahill's model gives the conductivity of a glass, and Slack's formula a rough one for the crystal, with no scattering calculated and the anharmonicity guessed from Poisson's ratio. In our test on 51 measured crystals, with r²SCAN's elastic constants, Slack's was typically off by a factor of 2.6, either way. The ground state's own program gives the stresses. Our own scripts fit the elastic constants to them, and apply the published formulas."}, "structure": {"cell": {"a": 4.702, "c": 7.978}, "sites": [["Eu", "2a", 0, 0, 0], ["Au", "2c", "1/3", "2/3", 0.25], ["Sb", "2d", "1/3", "2/3", 0.75]], "relaxed_in": "PBE+D3", "starting_structure": "a measured one from the Crystallography Open Database"}, "values": {"longitudinal_sound_speed_of_a_polycrystal_in_km/s": 3.1, "shear_sound_speed_of_a_polycrystal_in_km/s": 1.72, "Debye_mean_of_the_sound_speeds_in_km/s": 1.89, "highest_sound_speed_in_any_direction_in_km/s": 3.62, "lowest_sound_speed_in_any_direction_in_km/s": 1.54, "acoustic_impedance_of_a_polycrystal_in_MRayl": 31.7, "Debye_temperature_from_the_elastic_constants_in_K": 191, "least_lattice_thermal_conductivity_at_300_K_by_Cahill's_model_in_W/(m_K)": 0.41, "lattice_thermal_conductivity_at_300_K_by_Slack's_formula_in_W/(m_K)": null}, "notes_on_the_results": {"notes": ["Sound, from the elastic constants by the DFT code's PBE+D3: in a polycrystal 3.10 km/s lengthwise and 1.72 in shear, from a bulk modulus of 58.1 GPa, a shear modulus of 30.2 GPa and a density of 10.23 g/cm³. Its acoustic impedance is 31.7 MRayl.", "The three waves' speeds in km/s are 3.62, 1.78 and 1.73 along a; 2.32, 1.73 and 1.73 along c. Over all directions they range from 1.54 to 3.62.", "Debye temperature: 191 K, from a mean speed of 1.89 km/s, which is over the single crystal's directions and weights the slowest waves most.", "Cahill's model gives 0.41 W/(m K) at 300 K for the conductivity that its lattice would have as a glass, which is roughly the least that it could have.", "In PBE+D3 it is a metal, whose electrons carry and scatter heat, so Slack's estimate is left out."]}, "run_times": {"this_calculation": ["PBE+D3 relaxation in a fixed cell for the elastic constants, 5 runs (6 atoms, 2,025 k-points, spin-polarised): from 14 s (1 step) to 3.6 min (5 steps) on 16 vCPUs, summing to 6.8 min."]}}